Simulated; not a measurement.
{"formula": "BaHf2F11", "space_group": "Ibam", "property": "orbital make-up of the electronic states", "method": {"name": "r²SCAN, with Löwdin's projections of the states", "program": "our DFT code", "known_error": "In our tests on 61 crystals, our DFT code and VASP agreed within 0.05 eV on a centre and 1 point on a share nine times in ten, but another choice of orbitals often changes a share by 10 to 60% of itself, and typically moves a centre by 0.1 eV, or by 0.3 for an early metal's d and 0.7 for a metal's p."}, "notes": ["Our DFT code projects the states on free atoms' orbitals, made orthogonal by Löwdin's method, and our own script averages over energy, so counts and shares are approximate.", "A shell's centre is the mean energy of the middle 80% of its filled states, over all its element's atoms, and its marks are the means around their 10% and 90% points. Its count includes its share of the bonds, so a formally empty shell has one too.", "What a shell has below the lowest energy that is counted, as in the 2s bands of N, O and F, is left out, so its count can be short.", "Energies are from the Fermi level, and states are counted down to −12 eV, or −17 for Ba 5p. A shell may have gaps between its marks, so its centre is a mean and needn't be a level. Weight in a distant band can pull a mark far out, and the centre too.", "Densities of states are of both spins, and are converged to about 5%, except beside narrow peaks and in dips. Those at the Fermi level are averaged over about 0.1 eV, so beside a steep edge they take in its tail.", "Most metals' empty p shells aren't projected on, so their neighbours' counts and shares take in part of that weight.", "The empty d shell of Ba is projected on for the shares, and not for the counts.", "The d shell of Ba is wide enough to take in part of the neighbours' states, so its weight at the Fermi level can be too high.", "These states are calculated without spin–orbit coupling, which would split Ba 5p and Hf 5d.", "The remaining notes are on the crystal's structure and ground state.", "r²SCAN can give a metal moments that are too large, or that the real one lacks, and can choose the wrong order."], "caution": "The crystal's structure or ground state is in some doubt; see the notes after the results.", "structure": {"cell": {"a": 7.806, "b": 10.411, "c": 12.194}, "sites": [["Ba", "4a", 0, 0, 0.25], ["Hf", "8j", 0.1269, 0.3214, 0], ["F", "4d", 0.5, 0, 0], ["F", "8j", 0.1351, 0.718, 0], ["F", "16k", 0.1002, 0.1945, 0.1234], ["F", "16k", 0.2471, 0.0813, 0.3833]], "relaxed_in": "r²SCAN", "starting_structure": "a calculated one from the Alexandria database"}, "values": {"filled_shells": {"Ba 5p": {"electrons_per_atom": 5.9, "centre_eV": -7.82, "lower_mark_eV": -7.9, "upper_mark_eV": -6.1}, "Hf 5d": {"electrons_per_atom": 1.4, "centre_eV": -2.67, "lower_mark_eV": -3.8, "upper_mark_eV": -1.5}, "F 2p": {"electrons_per_atom": 5.6, "centre_eV": -1.44, "lower_mark_eV": -3.2, "upper_mark_eV": -0.3}}, "states_at_the_fermi_level_per_eV_per_atom": 0.83, "mean_states_per_eV_per_atom_in_ranges_from_the_fermi_level": {"−1.5 to 0 eV": 1.7, "−0.3 to 0 eV": 1.01, "0 to 0.3 eV": 0.23, "0 to 1.5 eV": 0.046}, "shares_at_the_fermi_level_percent": {"F 2p": 99}, "states_at_the_fermi_level_per_eV_per_atom_of_its_element": {"Ba 5d": 0.024, "Hf 5d": 0.006, "F 2p": 1.05}}, "ground_state": {"method": "r²SCAN", "program": "our DFT code", "energy_above_hull_meV_per_atom": 106, "magnetic_order": "ferromagnetic", "kind_of_order_is_decided_in_this_method": false}, "notes_on_the_results": {"notes": ["Within 1.5 eV of the Fermi level the density of states, per eV and atom and averaged over about 0.1 eV, is highest (2.62) at −0.55 eV. It stays above half of that from −1.48 to −0.28 eV. Within 1.5 eV of the Fermi level it is lowest (0.000) at the upper end of that range.", "The remaining notes are on the crystal's structure and ground state.", "The magnetic order is undecided, since a rougher run with opposed spins, which are slight within the atomic spheres, ended near or below parallel spins and wasn't followed up.", "The ground state's Fermi level lies about 0.1 eV below a gap of about 7.5 eV, with 2 holes between them for every 28 atoms. The crystal's carriers and moments are those of holes in its anions' p bands. A functional without exact exchange spreads such holes too far, and so can a hybrid on the same symmetric structure. A real crystal would probably trap them, on single anions or in bonds between two, and not be a magnetic metal."]}, "run_times": {"this_property": ["Our DFT code, r²SCAN single point with density of states, 2 runs (28 atoms, 6×6×6 k-mesh, 10×10×10 k-mesh for the density of states, spin-polarised): 3.8 to 4.4 min each on 16 vCPUs (AMD EPYC).", "Of these, the runs added for the analysis of the shells (methods run: r²SCAN) used 61 vCPU-minutes.", "Of these, the runs added for the analysis of the Fermi level (methods run: r²SCAN) used 71 vCPU-minutes.", "A calculation may also rest on runs that weren't added for it."]}}